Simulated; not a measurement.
{"material": "amorphous Zn₅₂Si₃₀W₁₈ oxide", "nominal_atomic_percent": {"O": 62.41, "Si": 11.28, "W": 6.77, "Zn": 19.55}, "how_its_cells_were_made": "The learned potential PET-MAD-S 1.6 cooled 6 melts of about 100 atoms (starting temperature 3100 to 4300 K) at 69 to 94 K/ps, with its pressure corrected to DFT's, to 45% of their starting temperature, and then to 300 K in a few ps. VASP, in r²SCAN+rVV10 without spin, then relaxed each glass's atoms and volume at 0 K. Springs kept the hot anions from pairing. So fast a quench leaves more disorder than a real glass has, and the composition may really crystallise or unmix.", "cell": "Number 3 of 6. One cell's values scatter about the glass's.", "atoms_in_the_cell": {"O": 62, "Si": 12, "W": 6, "Zn": 20}, "structure": {"method": "A learned potential's quench, last relaxed in r²SCAN+rVV10 by our DFT code.", "cubic_cell_side_angstrom": 11.012, "positions_angstrom": {"O": [[2.37, 6.94, 6.04], [1.67, 10.85, 3.57], [5.1, 6.3, 5.37], [2.68, 10.71, 6.86], [1.63, 4.42, 5.72], [1.03, 10.31, 9.31], [5.68, 1.67, 9.49], [3.19, 0.87, 11.0], [10.98, 5.13, 9.89], [7.84, 8.77, 2.07], [4.61, 4.51, 1.15], [2.24, 9.59, 1.27], [0.48, 2.0, 9.92], [7.8, 1.29, 0.19], [1.67, 7.0, 10.86], [0.48, 2.85, 1.58], [4.3, 7.75, 7.83], [3.4, 2.47, 8.04], [7.97, 6.38, 3.7], [5.03, 4.05, 9.27], [9.35, 0.22, 3.38], [5.37, 7.42, 2.67], [4.78, 3.84, 6.41], [0.01, 6.27, 4.77], [9.26, 10.01, 10.71], [5.55, 1.06, 6.88], [8.69, 10.48, 6.03], [2.69, 5.71, 8.3], [0.49, 9.23, 5.99], [7.2, 8.34, 9.93], [9.98, 7.33, 0.0], [7.17, 6.16, 0.94], [6.82, 9.02, 6.74], [9.09, 8.99, 8.2], [2.4, 6.07, 3.66], [6.83, 3.6, 0.44], [9.08, 7.85, 5.75], [7.36, 10.79, 9.1], [5.13, 4.26, 3.76], [8.56, 2.69, 2.32], [7.1, 4.52, 5.43], [8.31, 2.08, 5.45], [0.13, 0.07, 1.38], [4.39, 10.61, 2.42], [0.23, 2.09, 4.47], [0.08, 0.63, 7.08], [5.7, 10.76, 0.2], [5.18, 2.09, 2.35], [1.74, 8.27, 8.16], [9.4, 3.34, 10.94], [3.79, 1.16, 4.47], [4.18, 8.9, 4.84], [4.75, 6.44, 10.5], [6.31, 0.42, 4.08], [0.03, 8.88, 2.77], [9.39, 4.31, 6.39], [7.08, 3.14, 7.58], [7.21, 5.5, 9.52], [2.87, 3.3, 2.75], [0.33, 5.28, 1.25], [3.89, 9.12, 10.38], [2.15, 3.86, 10.63]], "Si": [[2.79, 7.18, 7.6], [8.14, 2.76, 0.78], [0.19, 6.33, 11.0], [4.92, 0.84, 3.38], [1.56, 5.94, 5.06], [6.66, 0.64, 10.27], [1.03, 10.07, 2.31], [8.45, 9.01, 6.67], [4.46, 3.57, 2.45], [8.28, 9.5, 9.53], [8.0, 3.43, 6.24], [5.5, 4.77, 5.24]], "W": [[7.09, 7.2, 2.4], [3.89, 10.42, 0.64], [1.08, 10.19, 7.39], [5.31, 2.49, 7.85], [0.27, 3.53, 10.94], [5.86, 4.95, 10.56]], "Zn": [[7.84, 1.44, 3.6], [2.95, 5.61, 10.25], [5.34, 8.04, 9.45], [2.06, 1.85, 3.84], [10.93, 3.51, 5.62], [9.06, 5.98, 5.3], [8.36, 6.76, 10.36], [10.66, 8.26, 4.55], [1.86, 8.73, 10.1], [2.52, 2.15, 9.7], [10.4, 1.68, 2.64], [10.02, 0.65, 5.3], [6.78, 10.92, 5.9], [3.04, 10.33, 4.92], [1.77, 4.79, 2.35], [2.91, 4.19, 7.16], [5.28, 8.1, 6.18], [9.36, 9.92, 1.86], [3.92, 7.25, 3.95], [10.79, 0.19, 10.46]]}}, "density": {"method": "The volume that VASP's r²SCAN+rVV10 gave after the learned potential's quench.", "known_error": "It was 4% from the measured density (root mean square) in 45 oxide glasses and dense films.", "g_per_cm3": 4.65}, "thermal_conductivity": {"method": "Calculated by the harmonic theory of Allen and Feldman, in r²SCAN+rVV10 without spin, by our plane-wave PAW DFT code. That relaxed the cell's atoms again at its volume, to 0.003 eV/Å, and found its force constants by perturbation theory, at 500 eV and Γ. They were interpolated to 4×4×4 wavevectors, with the long-ranged forces of the Born charges. A mode's diffusivity sums its couplings to the others by the heat flux, and we gave that sum's delta function a Gaussian's standard deviation of 1.1 meV, which is four spacings of the lower half of the modes. The modes have Bose–Einstein statistics, and the structure is frozen at every temperature. Anharmonicity, the long free paths of sound waves, any electrons' heat and a film's interfaces are left out.", "known_error": "It usually reads low, and it failed its check on films. For about 55 bulk oxide glasses at room temperature, it gave a median 0.8 of the measured value, and 0.65 to 1.1 for eight in ten. About a quarter of those were measured as diffusivities, which we multiplied by our own heat capacities. For 19 oxide and nitride films the median was 0.8 too, but that range was 0.5 to 1.6, and it predicted the changes between one laboratory's films no better than assuming none. In–Zn and In–Ga–Zn oxides read 0.45 to 0.75, and no oxide of Hf or Zr could be checked. Other temperatures are nearly unchecked, and the cold values can be much lower still, as Si₃N₄'s was at 100 K.", "at_300_k_w_per_m_k": 0.575, "along_x_y_and_z_at_300_k_w_per_m_k": [0.627, 0.585, 0.512], "by_temperature_w_per_m_k": {"100 K": 0.345, "150 K": 0.441, "200 K": 0.502, "250 K": 0.544, "300 K": 0.575, "400 K": 0.617, "500 K": 0.643, "600 K": 0.66}}, "dielectric_response": {"method": "Perturbation theory in r²SCAN+rVV10 by our DFT code, on a shifted 2×2×2 mesh, with the ions' part from the harmonic modes at Γ. One soft mode can dominate that part in a cell.", "known_error": "These weren't themselves checked against measurements. In 356 oxide cells both constants were a median 2% above those of a method in VASP, whose static constant erred by about 25% against measured oxides. That one was 1.6 to 1.8 times too high for five of nine films with much La or Zr, and only 0.4 to 0.6 of the four highest measured constants, those of Nb₂O₅, SrTa₂O₆, LaLuO₃ and a bismuth borate.", "electronic_dielectric_constant": 3.21, "static_dielectric_constant": 8.39, "mean_born_charges_e": {"O": -1.86, "Si": 3.36, "W": 5.28, "Zn": 2.16}}, "run_times": ["r²SCAN+rVV10 relaxation, perturbation theory with a field and Allen–Feldman sums in our DFT code (100 atoms): 544 s on 16 vCPUs (AMD EPYC)."]}